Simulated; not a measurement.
{"formula": "Cs5BrF4", "space_group": "C2/m", "property": "relaxed structure and formation energy", "method": {"name": "r²SCAN+rVV10", "program": "dft"}, "notes": ["The hull is built from a list of measured and predicted phases of these elements, in the same method. Most of those were relaxed by a learned potential and then loosely by DFT, which in a few left the potential's cell as it was.", "A label such as Cs1 counts that element's sites, in the structure's order.", "The formation energy is relative to bcc Cs, solid Br₂ and F₂ molecules.", "Our list of phases has no other structure of this formula, so none was compared.", "The gap of a halide in r²SCAN+rVV10 is typically 25 to 35% too narrow, by our tests."], "values": {"formation_energy_eV_per_atom": -2.697, "energy_above_hull_meV_per_atom": 50, "cohesive_energy_eV_per_atom": 3.59, "band_gap_eV": 5.08, "gap_is_direct": true, "least_direct_gap_eV": 5.08, "density_g_per_cm3": 4.53, "volume_Å3_per_atom": 30.07, "magnetic_order": "none", "dimensions_of_bonding": 3, "is_polar": false, "nearest_neighbours_Å": {"Cs–F": 2.88, "Cs–Br": 3.44}, "neighbours": {"Cs1": "6 F (2 at 2.95 and 4 at 3.00 Å) [CsF₆ octahedron]", "Cs2": "5 F (2 at 3.00, 1 at 3.01 and 2 at 3.04 Å) and 1 Br at 3.44 Å [CsF₅Br octahedron, angles 85 to 96°]", "Cs3": "4 F (2 at 2.88, 1 at 2.98 and 1 at 3.71 Å) and 2 Br at 3.50 Å [CsF₄Br₂ octahedron, uneven bonds, angles 74 to 103°]", "Br": "6 Cs (2 at 3.44 and 4 at 3.50 Å)", "F1": "6 Cs (5 at 2.88 to 3.00 and 1 at 3.71 Å)", "F2": "6 Cs at 2.98 to 3.04 Å"}, "shortest_distances_of_other_pairs_Å": {"Cs–Cs": 3.99}, "lowest_mixture_of_other_formulas": [{"formula": "CsF", "space_group": "Fm-3m", "share_of_atoms": 0.8, "formation_energy_eV_per_atom": -2.919, "structure_is_from": "the Materials Project"}, {"formula": "CsBr", "space_group": "Pm-3m", "share_of_atoms": 0.2, "formation_energy_eV_per_atom": -2.06, "structure_is_from": "the Materials Project"}], "energy_above_that_mixture_meV_per_atom": 50}, "structure": {"cell": {"a": 14.124, "b": 4.327, "c": 11.231, "beta": 118.81}, "sites": [["Cs", "2a", 0, 0, 0], ["Cs", "4i", 0.2081, 0, 0.8295], ["Cs", "4i", 0.3834, 0, 0.6378], ["Br", "2c", 0, 0, 0.5], ["F", "4i", 0.1972, 0, 0.2665], ["F", "4i", 0.4093, 0, 0.1014]], "relaxed_in": "r²SCAN+rVV10", "before_relaxation": {"source": "a calculated one from the Alexandria database", "space_group": "C2/m", "cell": {"a": 14.556, "b": 4.417, "c": 11.718, "beta": 117.05}, "sites": [["Cs", "2a", 0, 0, 0], ["Cs", "4i", 0.2087, 0, 0.8245], ["Cs", "4i", 0.3993, 0, 0.6545], ["Br", "2c", 0, 0, 0.5], ["F", "4i", 0.1822, 0, 0.2524], ["F", "4i", 0.4012, 0, 0.0957]]}}, "notes_on_the_results": {"notes": ["DFT reaches this structure both by itself and after a learned potential has taken the relaxation's first steps. No distortion of lower symmetry was looked for, except any that an order of spins or orbitals brings, so the crystal may be unstable against one.", "No moments survive from a start with parallel spins.", "The band gap is direct, at Γ."], "on_the_method": {"known_error": "On compounds with a large volume per atom in our tests, it missed measured formation enthalpies by 0.06 eV per atom and volumes by 1.7% on average. Its competing phases and elements may have used any of our builds. Put on one zero, their energies agreed within 0.13 meV per atom in nine of ten, but about one magnetic run in fifty ended in another state."}}, "run_times": {"relaxation_and_ground_state": ["The learned potential PET-MAD, first guess at the structure, which DFT may not use (10 atoms): 13 s on 4 vCPUs (AMD EPYC).", "r²SCAN+rVV10 single point, 2 runs (10 atoms, spin-polarised): 14 s (36 k-points) and 14 s (30 k-points) on 4 vCPUs (Intel Xeon).", "r²SCAN+rVV10 single point (10 atoms, 144 k-points): 7 s on 16 vCPUs (Intel Xeon).", "r²SCAN+rVV10 relaxation (10 atoms, 36 k-points, 5 steps): 12 s on 16 vCPUs (Intel Xeon).", "r²SCAN+rVV10 relaxation, 2 runs (10 atoms): 9 s (20 k-points, 2 steps) and 18 s (24 k-points, 5 steps) on 4 vCPUs (Intel Xeon).", "r²SCAN+rVV10 single point with band energies (10 atoms, 36 k-points, bands at 83 k-points): 8 s on 16 vCPUs (Intel Xeon).", "r²SCAN+rVV10 single point with band energies (10 atoms, 36 k-points, bands at 5 k-points): 7 s on 4 vCPUs (Intel Xeon).", "Together these used 12 vCPU-minutes."]}}